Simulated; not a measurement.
{"formula": "PdPt9In2", "space_group": "P4/mmm", "property": "plasma frequency and Fermi velocity", "method": {"name": "r²SCAN", "program": "The DFT code and BoltzTraP2 26.3.1", "known_error": "In our tests on 28 metals, its plasma frequencies missed the measured ones by 13% in the median and were mostly too high, most of all in the magnets Fe and FeSn, at 1.7 and 2.6 times the measured."}, "notes": ["BoltzTraP2 interpolated the bands from 1734 irreducible k-points. The sums over the Fermi surface are at 300 K, without spin–orbit coupling. The plasma frequency is Drude's, unscreened. All electrons are taken to have one mean free path λ, which isn't calculated. Correlations that make electrons heavier are left out."], "values": {"plasma_frequency_eV": 3.76, "rms_fermi_velocity_1e5_m_per_s": 2.91, "resistivity_times_mean_free_path_1e-16_ohm_m2": 11.2, "lowest_plasma_frequency_eV": 3.17, "highest_plasma_frequency_eV": 4.02, "resistivity_times_mean_free_path_along_best_axis_1e-16_ohm_m2": 10.0, "resistivity_times_mean_free_path_along_worst_axis_1e-16_ohm_m2": 14.6}, "structure": {"cell": {"a": 4.003, "c": 11.865}, "sites": [["Pd", "1a", 0, 0, 0], ["Pt", "1c", 0.5, 0.5, 0], ["Pt", "2e", 0, 0.5, 0.5], ["Pt", "2h", 0.5, 0.5, 0.3311], ["Pt", "4i", 0, 0.5, 0.1629], ["In", "2g", 0, 0, 0.3302]], "relaxed_in": "r²SCAN", "starting_structure": "a calculated one from the Alexandria database"}, "ground_state": {"method": "r²SCAN", "program": "dft", "energy_above_hull_meV_per_atom": 11, "magnetic_order": "none"}, "notes_on_the_results": {"notes": ["The plasma frequency is 4.02 eV in the ab plane and 3.17 along c, with a root mean square of 3.76. On their own k-mesh, these sums have 1.01 states per eV and atom at the Fermi level.", "The resistivity times λ is 10.0 × 10⁻¹⁶ Ω m² in the ab plane and 14.6 along c, with a harmonic mean of 11.2."]}, "run_times": {"this_property": ["r²SCAN single point with band energies (12 atoms, 256 k-points, bands at 50 k-points): 23 s on 4 vCPUs (AMD EPYC).", "r²SCAN single point with band energies, 9 runs (12 atoms, 256 k-points): from 12 s (bands at 115 k-points) to 35 s (bands at 867 k-points) on 16 vCPUs (AMD EPYC), summing to 3.6 min.", "BoltzTraP2, band interpolation and Boltzmann transport, 5 runs (12 atoms): from 5 s (10 bands, 50 irreducible k-points) to 25 s (11 bands, 1,734 irreducible k-points) on 4 vCPUs (AMD EPYC), summing to 48 s.", "Together these used 62 vCPU-minutes."]}}